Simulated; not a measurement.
{"formula": "MnCO3", "space_group": "R-3c", "property": "magnetic ground state among collinear orders", "method": {"name": "r²SCAN+U (U = 1.7 eV on Mn)", "program": "dft", "known_error": "On oxides and halides with a U in our tests, it told rightly whether a magnet has a net moment or is an antiferromagnet in 158 of 184, missed measured ordered moments by 0.3 μB on average, and gave an order to 10 of 11 that really have none."}, "notes": ["The moments are spins alone, and a site's is that within a sphere whose radius is about 0.4 of its atom's shortest bond.", "In our tests on oxides of divalent Mn or Ni, the gap in r²SCAN with a U was mostly too narrow, by up to 1.8 eV."], "caution": "Some of these results are doubtful; see the notes after them.", "structure": {"cell": {"a": 4.788, "c": 15.629}, "sites": [["Mn", "6b", 0, 0, 0], ["C", "6a", 0, 0, 0.25], ["O", "18e", 0.2686, 0, 0.25]], "relaxed_in": "r²SCAN+U (U = 1.7 eV on Mn)", "starting_structure": "a measured one from the Crystallography Open Database"}, "values": {"magnetic_order": "antiferromagnetic", "kind_of_order_is_decided_in_this_method": true, "net_moment_μB_per_formula_unit": 0.0, "site_moments_μB": {"Mn": [4.31, -4.31]}, "list_of_orders": [{"order": "the ground state's order (spins opposed in all of the Mn–Mn pairs at 3.80 Å and none at 4.79 Å)", "energy_meV_per_magnetic_atom": -11.1}, {"order": "spins opposed in 2/3 of the Mn–Mn pairs at 3.80 Å and 2/3 at 4.79 Å", "energy_meV_per_magnetic_atom": -7.6}, {"order": "spins opposed in half of the Mn–Mn pairs at 3.80 Å and 2/3 at 4.79 Å", "energy_meV_per_magnetic_atom": -6.7}, {"order": "spins opposed in 1/3 of the Mn–Mn pairs at 3.80 Å and 2/3 at 4.79 Å", "energy_meV_per_magnetic_atom": -5.7}, {"order": "parallel spins", "energy_meV_per_magnetic_atom": 0}]}, "measured": ["The measured magnetic order is antiferromagnetic, slightly canted, at low temperature (quoted by Kikkawa et al., arXiv:2107.08161, 2021).", "A real order can be non-collinear, or repeat over a longer distance than any of the few arrangements that are calculated."], "ground_state": {"method": "r²SCAN+U", "program": "dft", "energy_above_hull_meV_per_atom": 0}, "notes_on_the_results": {"notes": ["By their coarse meshes of k-points, the list's energies can be several meV off.", "Spins are opposed in all of the Mn–Mn pairs at 3.80 Å and in none at 4.79 Å. The spins form alternating (001) layers, 2.6 Å apart.", "This is the lowest state found from six collinear starts. The list's distances and energies, per Mn, are from rougher runs with fewer k-points, on the structure relaxed from parallel spins. With the full k-points, and relaxed only where that promised a gain, this state lies 11.1 meV per Mn below parallel spins. The list leaves out further states, from −5.6 up."]}}